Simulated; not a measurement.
{"formula": "Y12Cu5Sn", "space_group": "Immm", "property": "Mössbauer parameters", "of": {"nucleus": "119Sn"}, "method": {"name": "r²SCAN", "program": "dft", "known_error": "In our tests its isomer shifts missed 27 measured ones by 0.12 mm/s on average, and its splittings were typically a quarter off, and too large for tin(II)."}, "notes": ["The parameters are for atoms at rest. Velocities are for the γ ray of 23.87 keV. The splitting has the sign of eQVzz, for the excited level's tabulated quadrupole moment Q of −132 mb (Stone, IAEA, INDC(NDS)-0833, 2021).", "The hyperfine field rests on the calculated magnetic order, leaves out its orbital and dipolar parts, and isn't given as a value. At Sb in Pd₂MnSb it was 15% too large (Phys. Rev. C 13, OSTI 7362589).", "The isomer shift is against CaSnO₃ or SnO₂, from the density at the nucleus by a straight line that is fitted to the measured shifts of 27 sites. How well it ranks similar crystals hasn't been tested.", "Spin–orbit coupling is left out, which can move the gradients at and beside Sn. In our tests it moved some heavy elements' by next to nothing, and Bi's in Bi₂Se₃ by over half.", "The gradients are those of the magnetic state, whose order, uneven filling of the orbitals or slight distortion can give a site a gradient or an asymmetry that the structure's symmetry forbids."], "caution": "The crystal's structure or ground state is in some doubt; see the notes after the results.", "structure": {"cell": {"a": 9.491, "b": 9.719, "c": 10.139}, "sites": [["Y", "8l", 0, 0.1928, 0.2211], ["Y", "8m", 0.3039, 0, 0.3211], ["Y", "8n", 0.2857, 0.1801, 0], ["Cu", "2a", 0, 0, 0], ["Cu", "4g", 0, 0.3623, 0], ["Cu", "4j", 0.5, 0, 0.1206], ["Sn", "2c", 0.5, 0.5, 0]], "relaxed_in": "r²SCAN", "starting_structure": "a calculated one from the Alexandria database"}, "values": {"sites": {"Sn": {"isomer_shift_mm_per_s": 1.67, "quadrupole_splitting_mm_per_s": -0.45, "Vzz_1e21_V_per_m2": 5.02, "asymmetry": 0.74, "Vzz_axis": "along b", "contact_hyperfine_field_T": null}}}, "ground_state": {"method": "r²SCAN", "program": "dft", "energy_above_hull_meV_per_atom": 17, "magnetic_order": "ferromagnetic", "kind_of_order_is_decided_in_this_method": false}, "notes_on_the_results": {"notes": ["At Sn the calculation gives a contact hyperfine field of −0.4 T, counted as positive along the crystal's net spin moment.", "By Löwdin's projections, Sn's valence shell holds 1.40 s and 3.47 p electrons, of which the p orbital along the axis of Vzz holds 1.15 electrons, and the two across it 1.16 each on average. These counts move charge from anions to cations, so they compare only between sites with like neighbours, and to about 0.03 electron. In our tests an imbalance of under 0.2 electron followed the gradient poorly. In a few test crystals an s electron was worth about +3.6 mm/s of shift, and a p electron −0.4.", "The remaining notes are on the crystal's structure and ground state.", "DFT often gives a metal weak moments that the real one lacks, so this one's may not be real."]}, "run_times": {"this_property": ["r²SCAN single point with electric field gradients, 2 runs (18 atoms, spin-polarised): 1.7 min (192 k-points) and 3.1 min (500 k-points) on 16 vCPUs (AMD EPYC).", "r²SCAN single point (18 atoms, 192 k-points, spin-polarised): 1.9 min on 16 vCPUs (AMD EPYC).", "Together these used 1.8 vCPU-hours."]}}